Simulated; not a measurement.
{"formula": "PrAuGe", "space_group": "P6_3mc", "property": "Mössbauer parameters", "of": {"nucleus": "197Au"}, "method": {"name": "r²SCAN", "program": "our DFT code", "known_error": "Those of linear gold(I) were 11 to 38% too small, and those of square-planar gold(III) up to 1.9 mm/s off, most of all where the measured one is near zero."}, "notes": ["Spin–orbit coupling is left out, which can move the gradients at and beside Au. In our tests it moved some heavy elements' by next to nothing, and Bi's in Bi₂Se₃ by over half.", "The line was fitted to shifts from −1.47 to +2.45 mm/s, so one outside that range may be further off.", "The remaining notes are on the crystal's structure and ground state.", "Pr is calculated as trivalent, with its 4f electrons held in the core, so their moment and levels are left out. Its PAW file is pslibrary's, regenerated with an added f projector that was set by agreement with VASP.", "The ground state's values with spin–orbit coupling are our DFT code's without it, plus the changes that VASP finds in r²SCAN, since our DFT code can't add it with our PAW files that hold 4f electrons in the core."], "values": {"sites": {"Au": {"isomer_shift_mm_per_s": null, "quadrupole_splitting_mm_per_s": 4.04, "Vzz_1e21_V_per_m2": 38.1, "asymmetry": 0, "Vzz_axis": "along c"}}}, "structure": {"cell": {"a": 4.449, "c": 8.122}, "sites": [["Pr", "2a", 0, 0, 0], ["Au", "2b", "1/3", "2/3", 0.2361], ["Ge", "2b", "1/3", "2/3", 0.7729]], "relaxed_in": "r²SCAN", "starting_structure": "a calculated one from the Materials Project"}, "ground_state": {"method": "r²SCAN", "program": "our DFT code", "energy_above_hull_meV_per_atom": 0, "magnetic_order_without_4f_moments": "none"}, "notes_on_the_results": {"notes": ["The parameters are for atoms at rest. Velocities are for the γ ray of 77.3 keV. The splitting has the sign of eQVzz, for the ground level's tabulated quadrupole moment Q of +547 mb (Stone, IAEA, INDC(NDS)-0833, 2021).", "At Au the isomer shift comes out as +3.97 mm/s.", "By Löwdin's projections in our DFT code, Au's d orbitals hold 9.57 electrons, and dxy + dx²−y² − (dxz + dyz)/2 − dz² is −0.07, with z along the axis of Vzz. These counts move charge from anions to cations, so they compare only between sites with like neighbours, and to about 0.03 electron. A positive imbalance makes Vzz more positive, but uneven p orbitals, which aren't counted, often outweigh it.", "The isomer shift is against a source in Pt, from the density at the nucleus by a straight line that is fitted to the measured shifts of 12 sites. It misses those by nearly a fifth of their range, so the shift isn't given as a value. Any hyperfine field from the 4f moments of Pr is left out."]}, "run_times": {"this_property": ["Our DFT code, r²SCAN single point with electric field gradients (6 atoms, 3,240 k-points): 54 s on 4 vCPUs (Intel Xeon).", "Our DFT code, r²SCAN single point with electric field gradients on a coarser k-mesh as a check (6 atoms, 1,568 k-points): 29 s on 4 vCPUs (Intel Xeon).", "Our DFT code, r²SCAN single point (6 atoms, 726 k-points): 19 s on 4 vCPUs (AMD EPYC).", "Together these used 6.8 vCPU-minutes."]}}